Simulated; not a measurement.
{"formula": "Sc6Sn2CO", "space_group": "Fm-3m", "property": "orbital make-up of the electronic states", "method": {"name": "r²SCAN, with Löwdin's projections of the states", "program": "our DFT code", "known_error": "In our tests on 61 crystals, our DFT code and VASP agreed within 0.05 eV on a centre and 1 point on a share nine times in ten, but another choice of orbitals often changes a share by 10 to 60% of itself, and typically moves a centre by 0.1 eV, or by 0.3 for an early metal's d and 0.7 for a metal's p."}, "notes": ["Our DFT code projects the states on free atoms' orbitals, made orthogonal by Löwdin's method, and our own script averages over energy, so counts and shares are approximate.", "A shell's centre is the mean energy of the middle 80% of its filled states, over all its element's atoms, and its marks are the means around their 10% and 90% points. Its count includes its share of the bonds, so a formally empty shell has one too.", "What a shell has below the lowest energy that is counted, as in the 2s bands of N, O and F, is left out, so its count can be short.", "Energies are from the Fermi level, and states are counted down to −12 eV, or −17 for Sn 5s. A shell may have gaps between its marks, so its centre is a mean and needn't be a level. Weight in a distant band can pull a mark far out, and the centre too.", "Densities of states are of both spins, and are converged to about 5%, except beside narrow peaks and in dips. Those at the Fermi level are averaged over about 0.1 eV, so beside a steep edge they take in its tail.", "The rest of the states lies in shells that aren't named, such as most elements' outer s, or in no orbital, as between the atoms. Most metals' empty p shells aren't projected on, so their neighbours' counts and shares take in part of that weight.", "The d shell of Sc is wide enough to take in part of the neighbours' states, so its weight in the filled states and at the Fermi level can be too high.", "These states are calculated without spin–orbit coupling, which would split Sn 5p."], "structure": {"cell": {"a": 8.955}, "sites": [["Sc", "24e", 0.2481, 0, 0], ["Sn", "8c", 0.25, 0.25, 0.25], ["C", "4a", 0, 0, 0], ["O", "4b", 0.5, 0.5, 0.5]], "relaxed_in": "r²SCAN", "starting_structure": "a calculated one from the Alexandria database"}, "values": {"filled_shells": {"Sc 3d": {"electrons_per_atom": 1.9, "centre_eV": -2.42, "lower_mark_eV": -6.9, "upper_mark_eV": -0.2}, "Sn 5s": {"electrons_per_atom": 1.4, "centre_eV": -8.43, "lower_mark_eV": -8.9, "upper_mark_eV": -6.9}, "Sn 5p": {"electrons_per_atom": 3.4, "centre_eV": -3.05, "lower_mark_eV": -4.4, "upper_mark_eV": -2.1}, "C 2p": {"electrons_per_atom": 3.5, "centre_eV": -3.28, "lower_mark_eV": -4.2, "upper_mark_eV": -2.6}, "O 2p": {"electrons_per_atom": 5.0, "centre_eV": -6.88, "lower_mark_eV": -7.0, "upper_mark_eV": -5.7}}, "states_at_the_fermi_level_per_eV_per_atom": 0.51, "mean_states_per_eV_per_atom_in_ranges_from_the_fermi_level": {"−1.5 to 0 eV": 0.27, "−0.3 to 0 eV": 0.64, "0 to 0.3 eV": 0.62, "0 to 1.5 eV": 1.02}, "shares_at_the_fermi_level_percent": {"Sc 3d": 87, "Sn 5p": 5, "O 2p": 1, "the rest": 7}, "states_at_the_fermi_level_per_eV_per_atom_of_its_element": {"Sc 3d": 0.73, "Sn 5s": 0.009, "Sn 5p": 0.12, "C 2p": 0.018, "O 2p": 0.052}}, "ground_state": {"method": "r²SCAN", "program": "our DFT code", "energy_above_hull_meV_per_atom": 17, "magnetic_order": "none"}, "notes_on_the_results": {"notes": ["Within 1.5 eV of the Fermi level the density of states, per eV and atom and averaged over about 0.1 eV, is highest (2.05) at +0.95 eV. It stays above half of that from +0.63 to +1.13 eV. Within 1.5 eV of the Fermi level it is lowest (0.013) at −1.30 eV."]}, "run_times": {"this_property": ["Our DFT code, r²SCAN single point with density of states (10 atoms, 7×7×7 k-mesh, 13×13×13 k-mesh for the density of states): 22 s on 4 vCPUs (AMD EPYC)."]}}